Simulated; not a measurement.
{"formula": "Y2Ru2Sn", "space_group": "C2/c", "property": "Mössbauer parameters", "of": {"nucleus": "119Sn"}, "method": {"name": "r²SCAN", "program": "dft", "known_error": "In our tests its isomer shifts missed 27 measured ones by 0.12 mm/s on average, and its splittings were typically a quarter off, and too large for tin(II)."}, "notes": ["The parameters are for atoms at rest. Velocities are for the γ ray of 23.87 keV. The splitting has the sign of eQVzz, for the excited level's tabulated quadrupole moment Q of −132 mb (Stone, IAEA, INDC(NDS)-0833, 2021).", "The isomer shift is against CaSnO₃ or SnO₂, from the density at the nucleus by a straight line that is fitted to the measured shifts of 27 sites. How well it ranks similar crystals hasn't been tested.", "Spin–orbit coupling is left out, which can move the gradients at and beside Sn. In our tests it moved some heavy elements' by next to nothing, and Bi's in Bi₂Se₃ by over half."], "structure": {"cell": {"a": 10.053, "b": 5.524, "c": 8.068, "beta": 105.68}, "sites": [["Y", "8f", 0.145, 0.157, 0.1458], ["Ru", "8f", 0.1451, 0.3424, 0.5103], ["Sn", "4e", 0, 0.6378, 0.25]], "relaxed_in": "r²SCAN", "starting_structure": "a calculated one from the Alexandria database"}, "values": {"sites": {"Sn": {"isomer_shift_mm_per_s": 1.64, "quadrupole_splitting_mm_per_s": 1.18, "Vzz_1e21_V_per_m2": -14.2, "asymmetry": 0.06, "Vzz_axis": "at 18° to its shortest bond (to Ru)"}}}, "ground_state": {"method": "r²SCAN", "program": "dft", "energy_above_hull_meV_per_atom": 20, "magnetic_order": "none"}, "notes_on_the_results": {"notes": ["By Löwdin's projections, Sn's valence shell holds 1.32 s and 2.97 p electrons, of which the p orbital along the axis of Vzz holds 1.04 electrons, and the two across it 0.96 each on average. These counts move charge from anions to cations, so they compare only between sites with like neighbours, and to about 0.03 electron. In our tests an imbalance of under 0.2 electron followed the gradient poorly. In a few test crystals an s electron was worth about +3.6 mm/s of shift, and a p electron −0.4."]}, "run_times": {"this_property": ["r²SCAN single point with electric field gradients, 2 runs (10 atoms): 18 s (1,008 k-points) and 30 s (1,920 k-points) on 16 vCPUs (AMD EPYC).", "r²SCAN single point (10 atoms, 405 k-points): 14 s on 16 vCPUs (AMD EPYC).", "Together these used 17 vCPU-minutes."]}}